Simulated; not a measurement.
{"formula": "CdCON2H4Cl2", "space_group": "P-1", "property": "electronic permittivity and Born charges", "method": {"name": "HSE06 perturbation theory, with the ions held, on the structure from r²SCAN+rVV10", "program": "dft", "known_error": "In our tests of HSE06 on 19 crystals without moments, the electronic permittivity was typically 2% from the measured one, and at worst 35% too low, but no tested crystal was molecular or hydrogen-bonded."}, "notes": ["The indices and the reflectance, at normal incidence, hold well below the gap and above the vibrations, and the polarisability is by Clausius and Mossotti's relation. A single permittivity is a mean over directions, and the single index and the reflectance follow from the mean electronic permittivity. The principal indices are listed lowest first, and the birefringence is their spread.", "Tensors have x along a and y in the plane of a and b, and a Born tensor is that of the atom at its site's listed position, with a row for each direction of the field. An element's sites are numbered in the structure's order.", "The structure's stability wasn't tested in HSE06.", "The remaining notes are on the crystal's structure and ground state.", "The gap in r²SCAN+rVV10 is typically 20 to 30% too narrow, by our tests."], "structure": {"cell": {"a": 3.739, "b": 8.072, "c": 9.648, "alpha": 76.63, "beta": 85.81, "gamma": 83.45}, "sites": [["Cd", "2i", 0.2633, 0.3823, 0.1828], ["C", "2i", 0.3221, 0.9713, 0.3135], ["O", "2i", 0.2145, 0.1228, 0.3245], ["N", "2i", 0.2288, 0.8386, 0.4151], ["N", "2i", 0.4802, 0.0613, 0.8011], ["H", "2i", 0.0828, 0.8579, 0.5041], ["H", "2i", 0.3343, 0.7182, 0.4134], ["H", "2i", 0.3727, 0.182, 0.801], ["H", "2i", 0.3698, 0.964, 0.8697], ["Cl", "2i", 0.19, 0.695, 0.9894], ["Cl", "2i", 0.2933, 0.5015, 0.6816]], "relaxed_in": "r²SCAN+rVV10", "starting_structure": "a measured one from the Crystallography Open Database"}, "values": {"electronic_permittivity": 2.8, "refractive_index": 1.67, "principal_refractive_indices": [1.615, 1.689, 1.712], "birefringence": 0.097, "reflectance_below_the_gap": 0.063, "electronic_polarisability_Å3_per_formula_unit": 12.6, "electronic_permittivity_tensor": [[2.76, -0.03, -0.15], [-0.03, 2.84, -0.04], [-0.15, -0.04, 2.79]], "born_charges_e": [{"site": "Cd", "mean": 2.33, "tensor": [[2.65, 0.03, -0.03], [0.05, 2.18, -0.2], [-0.02, -0.17, 2.17]]}, {"site": "C", "mean": 1.96, "tensor": [[0.99, -0.26, -0.85], [-0.38, 2.83, -0.01], [-0.85, -0.32, 2.07]]}, {"site": "O", "mean": -1.56, "tensor": [[-0.83, 0.27, 0.23], [0.36, -2.67, 0.13], [0.24, 0.25, -1.18]]}, {"site": "N1", "mean": -1.16, "tensor": [[-0.83, -0.15, 0.28], [-0.21, -1.23, 0.43], [0.38, 0.52, -1.43]]}, {"site": "N2", "mean": -1.08, "tensor": [[-0.85, 0.16, 0.42], [0.09, -0.95, -0.33], [0.3, -0.28, -1.43]]}, {"site": "H1", "mean": 0.52, "tensor": [[0.51, -0.09, -0.22], [-0.04, 0.22, 0.13], [-0.26, 0.17, 0.84]]}, {"site": "H2", "mean": 0.45, "tensor": [[0.37, -0.08, 0.05], [-0.09, 0.62, 0.11], [0.02, 0.04, 0.37]]}, {"site": "H3", "mean": 0.41, "tensor": [[0.33, -0.05, 0.08], [0.01, 0.61, 0.07], [0.11, 0.09, 0.29]]}, {"site": "H4", "mean": 0.43, "tensor": [[0.36, 0.17, -0.07], [0.17, 0.47, -0.21], [0.02, -0.21, 0.46]]}, {"site": "Cl1", "mean": -1.17, "tensor": [[-1.3, -0.06, 0.08], [-0.02, -1.05, 0.1], [0.04, 0.17, -1.16]]}, {"site": "Cl2", "mean": -1.14, "tensor": [[-1.38, 0.06, 0.03], [0.07, -1.04, -0.21], [0.04, -0.26, -1.01]]}]}, "ground_state": {"method": "r²SCAN+rVV10", "program": "dft", "energy_above_hull_meV_per_atom": 11, "magnetic_order": "none"}, "run_times": {"this_property": ["HSE06 single point (22 atoms, 12 k-points): 14 s on 16 vCPUs (AMD EPYC).", "HSE06 DFPT permittivity and Born charges with their ground state (22 atoms, 12 k-points, further k-points of its own for the field's response): 49 s on 16 vCPUs (AMD EPYC).", "Together these used 17 vCPU-minutes."]}}